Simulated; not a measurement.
{"formula": "HfTiCo2Cu2Al2", "space_group": "P-4m2", "property": "orbital make-up of the electronic states", "method": {"name": "r²SCAN, with Löwdin's projections of the states", "program": "our DFT code", "known_error": "In our tests on 61 crystals, our DFT code and VASP agreed within 0.05 eV on a centre and 1 point on a share nine times in ten, but another choice of orbitals often changes a share by 10 to 60% of itself, and typically moves a centre by 0.1 eV, or by 0.3 for an early metal's d and 0.7 for a metal's p."}, "notes": ["Our DFT code projects the states on free atoms' orbitals, made orthogonal by Löwdin's method, and our own script averages over energy, so counts and shares are approximate.", "A shell's centre is the mean energy of the middle 80% of its filled states, over all its element's atoms, and its marks are the means around their 10% and 90% points. Its count includes its share of the bonds, so a formally empty shell has one too.", "Energies are from the Fermi level, and states are counted down to −12 eV, or −17 for Hf 5d, Ti 3d and Al 3p. A shell may have gaps between its marks, so its centre is a mean and needn't be a level. Weight in a distant band can pull a mark far out, and the centre too.", "Densities of states are of both spins, and are converged to about 5%, except beside narrow peaks and in dips. Those at the Fermi level are averaged over about 0.1 eV, so beside a steep edge they take in its tail.", "The rest of the states lies in shells that aren't named, such as most elements' outer s, or in no orbital, as between the atoms. Most metals' empty p shells aren't projected on, so their neighbours' counts and shares take in part of that weight.", "These states are calculated without spin–orbit coupling, which would split Hf 5d.", "The remaining notes are on the crystal's structure and ground state.", "r²SCAN puts the magnetic metals Cr, Fe and Co too low in energy beside many of their compounds, so one that has been made can seem unstable, most of all where that element is among its competing phases.", "r²SCAN can give a metal moments that are too large, or that the real one lacks, and can choose the wrong order."], "structure": {"cell": {"a": 4.245, "c": 6.052}, "sites": [["Hf", "1a", 0, 0, 0], ["Ti", "1c", 0.5, 0.5, 0.5], ["Co", "2g", 0, 0.5, 0.2633], ["Cu", "2g", 0, 0.5, 0.7372], ["Al", "1b", 0.5, 0.5, 0], ["Al", "1d", 0, 0, 0.5]], "relaxed_in": "r²SCAN", "starting_structure": "a calculated one from the Open Quantum Materials Database"}, "values": {"filled_shells": {"Hf 5d": {"electrons_per_atom": 3.4, "centre_eV": -2.87, "lower_mark_eV": -5.9, "upper_mark_eV": -0.6}, "Ti 3d": {"electrons_per_atom": 3.0, "centre_eV": -2.17, "lower_mark_eV": -5.0, "upper_mark_eV": -0.4}, "Co 3d": {"electrons_per_atom": 7.8, "centre_eV": -2.31, "lower_mark_eV": -3.9, "upper_mark_eV": -1.1}, "Cu 3d": {"electrons_per_atom": 9.6, "centre_eV": -3.9, "lower_mark_eV": -4.7, "upper_mark_eV": -2.6}, "Al 3p": {"electrons_per_atom": 2.7, "centre_eV": -3.43, "lower_mark_eV": -6.3, "upper_mark_eV": -0.9}}, "states_at_the_fermi_level_per_eV_per_atom": 0.35, "mean_states_per_eV_per_atom_in_ranges_from_the_fermi_level": {"−1.5 to 0 eV": 0.63, "−0.3 to 0 eV": 0.42, "0 to 0.3 eV": 0.45, "0 to 1.5 eV": 0.45}, "shares_at_the_fermi_level_percent": {"Ti 3d": 29, "Co 3d": 25, "Hf 5d": 16, "Cu 3d": 11, "Al 3p": 10, "the rest": 10}, "states_at_the_fermi_level_per_eV_per_atom_of_its_element": {"Hf 5d": 0.44, "Ti 3d": 0.8, "Co 3d": 0.34, "Cu 3d": 0.15, "Al 3p": 0.14}}, "ground_state": {"method": "r²SCAN", "program": "our DFT code", "energy_above_hull_meV_per_atom": 77, "magnetic_order": "antiferromagnetic"}, "notes_on_the_results": {"notes": ["Within 1.5 eV of the Fermi level the density of states, per eV and atom and averaged over about 0.1 eV, is highest (1.27) at the lower end of that range. Within 1.5 eV of the Fermi level it is lowest (0.25) at +0.70 eV."]}, "run_times": {"this_property": ["Our DFT code, r²SCAN single point with density of states (32 atoms, 6×6×6 k-mesh, 11×11×11 k-mesh for the density of states, spin-polarised): 8.1 min on 16 vCPUs (AMD EPYC)."]}}